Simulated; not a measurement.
{"formula": "C15H8F5NO3", "space_group": "P2_1", "property": "relaxed structure and formation energy", "method": {"name": "r²SCAN+rVV10", "program": "dft", "known_error": "On molecular and organic crystals with hydrogen in our tests, none with a Hubbard U, it put 14 formation energies 0.1 eV per atom below their measured enthalpies, and made volumes 5% too small, on average. Its competing phases and elements may have used any of our builds. Put on one zero, their energies agreed within 0.13 meV per atom in nine of ten, but about one magnetic run in fifty ended in another state."}, "notes": ["The hull is built from a list of measured and predicted phases of these elements, in the same method. Most of those were relaxed by a learned potential and then loosely by DFT, which in a few left the potential's cell as it was.", "The formation energy leaves out zero-point energy, which matters with so much hydrogen.", "The cohesive energy is relative to free atoms, and not to free molecules.", "An organic compound can lie far above the hull and still keep, since its bonds change only over high barriers.", "The groups are judged by their atoms' distances, and leave out bonds to metals.", "A label such as C1 counts that element's sites, in the structure's order.", "The formation energy is relative to graphite, H₂ molecules, O₂ molecules, N₂ molecules and F₂ molecules.", "Our list of phases has no other structure of this formula, so none was compared.", "In a crystal of molecules, the gap in r²SCAN+rVV10 was typically 35 to 45% narrower than by G₀W₀ in our tests."], "values": {"formation_energy_eV_per_atom": -0.415, "energy_above_hull_meV_per_atom": 396, "cohesive_energy_eV_per_atom": 5.17, "band_gap_eV": 3.59, "gap_is_direct": false, "least_direct_gap_eV": 3.62, "density_g_per_cm3": 1.73, "volume_Å3_per_atom": 10.37, "magnetic_order": "none", "covalent_groups_of_non_metals_per_formula_unit": {"C15H8F5NO3": 1}, "dimensions_of_bonding": 0, "is_polar": true, "nearest_neighbours_Å": {"C–H": 1.08, "C–O": 1.2, "C–N": 1.28, "C–F": 1.33, "C–C": 1.38}, "neighbours": {"C1, C3, C8, C10 and C11": "1 F at 1.33 to 1.34 Å and 2 C at 1.38 to 1.39 Å", "C2": "2 H at 1.09 Å (110° apart), 1 O at 1.46 Å and 1 C at 1.49 Å (O–C–C 109°)", "C4 and C12": "3 C at 1.39 to 1.49 Å", "C5, C7, C9, C14 and C15": "1 H at 1.08 Å and 2 C at 1.38 to 1.40 Å (C–C–C 120°)", "C6": "3 O (1 at 1.20, 1 at 1.33 and 1 at 1.36 Å)", "C13": "1 H at 1.09 Å, 1 N at 1.28 Å and 1 C at 1.46 Å (N–C–C 120°)", "H1, H2, H3, H4, H5, H6, H7 and H8": "1 C at 1.08 to 1.09 Å", "O1": "1 C at 1.20 Å", "O2": "2 C at 1.33 and 1.46 Å (111° apart)", "O3": "1 C at 1.36 Å and 1 N at 1.43 Å (C–O–N 111°)", "N": "1 C at 1.28 Å and 1 O at 1.43 Å (C–N–O 109°)", "F1, F2, F3, F4 and F5": "1 C at 1.33 to 1.34 Å"}, "lowest_mixture_of_other_formulas": [{"formula": "C", "share_of_atoms": 0.422}, {"formula": "NH4(HF)3F", "space_group": "R3c", "share_of_atoms": 0.375, "formation_energy_eV_per_atom": -1.365, "structure_is_from": "the Materials Project"}, {"formula": "CO2", "space_group": "Pa-3", "share_of_atoms": 0.141, "formation_energy_eV_per_atom": -1.384, "structure_is_from": "the Materials Project"}, {"formula": "HF", "space_group": "Cmc2_1", "share_of_atoms": 0.062, "formation_energy_eV_per_atom": -1.678, "structure_is_from": "our own calculations"}], "energy_above_that_mixture_meV_per_atom": 396}, "structure": {"cell": {"a": 7.576, "b": 5.509, "c": 16.436, "beta": 104.61}, "sites": [["C", "2a", 0.1114, 0, 0.2583], ["C", "2a", 0.1233, 0.2248, 0.1271], ["C", "2a", 0.145, 0.9795, 0.3448], ["C", "2a", 0.1734, 0.1965, 0.2202], ["C", "2a", 0.2026, 0.8462, 0.6316], ["C", "2a", 0.2093, 0.1028, 0.0084], ["C", "2a", 0.2255, 0.889, 0.7167], ["C", "2a", 0.243, 0.1598, 0.3953], ["C", "2a", 0.2667, 0.6316, 0.6043], ["C", "2a", 0.274, 0.372, 0.2728], ["C", "2a", 0.3085, 0.3566, 0.3595], ["C", "2a", 0.3125, 0.7158, 0.7757], ["C", "2a", 0.3334, 0.7502, 0.8656], ["C", "2a", 0.3525, 0.4588, 0.6626], ["C", "2a", 0.3747, 0.4997, 0.748], ["H", "2a", -0.0119, 0.1507, 0.0999], ["H", "2a", 0.1267, 0.4149, 0.1093], ["H", "2a", 0.1345, 0.9801, 0.5863], ["H", "2a", 0.1749, 0.0543, 0.7382], ["H", "2a", 0.2494, 0.5998, 0.5377], ["H", "2a", 0.3824, 0.5984, 0.9078], ["H", "2a", 0.4016, 0.2916, 0.6417], ["H", "2a", 0.4401, 0.3648, 0.7938], ["O", "2a", 0.0987, 0.2363, 0.9656], ["O", "2a", 0.2507, 0.0866, 0.0921], ["O", "2a", 0.3153, 0.938, 0.9818], ["N", "2a", 0.2887, 0.9529, 0.8926], ["F", "2a", 0.0126, 0.828, 0.211], ["F", "2a", 0.0803, 0.792, 0.3798], ["F", "2a", 0.2732, 0.1453, 0.4784], ["F", "2a", 0.34, 0.5631, 0.2401], ["F", "2a", 0.404, 0.5278, 0.409]], "relaxed_in": "r²SCAN+rVV10", "before_relaxation": {"source": "a measured one from the Crystallography Open Database", "space_group": "P2_1", "cell": {"a": 7.89, "b": 5.6, "c": 16.51, "beta": 102.65}, "sites": [["C", "2a", 0.1193, 0, 0.2587], ["C", "2a", 0.1332, 0.224, 0.1292], ["C", "2a", 0.1475, 0.971, 0.3406], ["C", "2a", 0.1801, 0.192, 0.2215], ["C", "2a", 0.2041, 0.824, 0.6366], ["C", "2a", 0.211, 0.092, 0.0088], ["C", "2a", 0.2285, 0.864, 0.7218], ["C", "2a", 0.2447, 0.144, 0.3906], ["C", "2a", 0.2714, 0.62, 0.6116], ["C", "2a", 0.273, 0.357, 0.2724], ["C", "2a", 0.3076, 0.325, 0.357], ["C", "2a", 0.3165, 0.704, 0.7792], ["C", "2a", 0.3359, 0.738, 0.8688], ["C", "2a", 0.3543, 0.449, 0.6654], ["C", "2a", 0.3779, 0.495, 0.7519], ["H", "2a", 0.0121, 0.1704, 0.1073], ["H", "2a", 0.1416, 0.3944, 0.1152], ["H", "2a", 0.1428, 0.9351, 0.5974], ["H", "2a", 0.1833, 0.0059, 0.7407], ["H", "2a", 0.2602, 0.594, 0.5537], ["H", "2a", 0.3847, 0.6178, 0.9076], ["H", "2a", 0.3946, 0.3049, 0.6457], ["H", "2a", 0.4361, 0.3815, 0.791], ["O", "2a", 0.109, 0.218, 0.968], ["O", "2a", 0.2503, 0.0847, 0.0921], ["O", "2a", 0.3137, 0.9298, 0.9831], ["N", "2a", 0.2835, 0.939, 0.8922], ["F", "2a", 0.0194, 0.8268, 0.211], ["F", "2a", 0.086, 0.7816, 0.3772], ["F", "2a", 0.2779, 0.1183, 0.4758], ["F", "2a", 0.339, 0.5454, 0.2401], ["F", "2a", 0.4, 0.4959, 0.4057]]}}, "measured": ["Measured at 173 K: a = 7.890 Å, b = 5.600 Å, c = 16.510 Å and β = 102.65° (McBurney et al., Chemical Science, 2013; COD 1514708). The relaxed volume is 6.7% smaller. In the measured cell, the relaxed fractional coordinates put every atom but H within 0.12 Å of its measured place, and every H within 0.28 Å. A measured place of H is often rough, above all where it was found with X-rays, which hardly see H and put it too near the atom that it is bonded to. One C atom's 2 nearest C in the measured crystal lie at a mean of 1.34 Å, and in the relaxed one the same atoms lie at a mean of 1.38 Å. Either the calculation or the measurement may be at fault, since published coordinates are often much less sure than the cell."], "notes_on_the_results": {"notes": ["DFT reaches this structure both by itself and after a learned potential has taken the relaxation's first steps. No distortion of lower symmetry was looked for, except any that an order of spins or orbitals brings, so the crystal may be unstable against one.", "Its volume ends 7% smaller than in the measured structure from which it began. The calculation leaves out thermal and zero-point expansion.", "The strongest bonds, judged by their lengths, form separate C₁₅H₈O₃NF₅ groups, and the shortest contact between those is H–F at 2.36 Å. Between atoms other than H it is F–F at 2.75 Å.", "No moments survive from a start with parallel spins.", "The band gap is indirect, from the zone-boundary point k = (0, 0, 0.5) to the zone-boundary point k = (0.5, 0.5, −0.5). The least direct gap lies at the zone-boundary point k = (0, 0.5, 0.5). Here k is in the reciprocal axes of the conventional cell."]}, "run_times": {"relaxation_and_ground_state": ["The learned potential PET-MAD, first guess at the structure, which DFT may not use (64 atoms): 34 s on 4 vCPUs (Intel Xeon).", "r²SCAN+rVV10 single point, 2 runs (64 atoms, 12 k-points, spin-polarised): 23 to 24 s each on 16 vCPUs.", "r²SCAN+rVV10 relaxation, 4 runs (64 atoms): from 16 s (12 k-points, 2 steps) to 60 s (12 k-points, 18 steps) on 16 vCPUs (AMD EPYC), summing to 2.4 min.", "r²SCAN+rVV10 single point with band energies, 3 runs (64 atoms, 12 k-points): from 12 s (bands at 10 k-points) to 48 s (bands at 58 k-points) on 16 vCPUs (AMD EPYC), summing to 85 s.", "Together these used 76 vCPU-minutes."]}}